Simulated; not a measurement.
{"material": "monolayer Bi₂Te₃ on Ru(0001)", "family": "contacts to monolayer semiconductors", "design": {"channel": "Bi2Te3", "contact": "Ru", "face": null}, "system": "monolayer Bi₂Te₃ on Ru(0001)", "channel": "Bi₂Te₃", "contact": "Ru", "contact_structure": "hcp", "contact_face": "(0001)", "method": "One unstrained sheet on a slab of the contact, relaxed in r²SCAN+rVV10 by our DFT code, with 0.1 eV of Gaussian smearing, from a structure that the learned potential PET-MAD had chosen and relaxed. The Fermi level and the electrostatic potential are from r²SCAN+rVV10 single points in our DFT code. The work of separation is from r²SCAN+rVV10 single points on the whole and its two parts, in our DFT code. The free sheet's HSE06 band edges, from our DFT code, with spin–orbit shifts from HSE06 runs with and without the coupling in our DFT code, are placed by the electrostatic potential at the sheet's innermost atoms. The values are the cells' weighted mean. The check against measurements used spin–orbit shifts from r²SCAN+rVV10 in VASP, and wasn't repeated with the shifts that are used here.", "check_against_measurements": {"summary": "Against published spectra of 18 monolayers on clean conductors (such as those of Bruix et al.), hole barriers were 0.20 eV off (root mean square, and 0.64 at worst), and the change from one channel to another 0.13 eV off, while three monolayer transistors' electron barriers (Xing et al. and Liu et al.) were 0.16 to 0.63 eV under the calculated ones. The change from one contact to another is much less sure: in those spectra it was 0.23 eV off, no better than predicting no change (0.20), and in devices, mostly of thicker flakes that were calculated as one sheet, it was 0.34 eV off against 0.42, a gain that rests on one laboratory's series, with only 5 of 14 large calculated changes measured at half their size or more. One more measured contact gave no result, as its relaxation didn't settle. A later comparison, with one spectrum each of MoSSe, WSSe, PtTe₂, phosphorene, arsenene and PbI₂ (such as that of Sakano et al.), was worse: their hole barriers were 0.38 eV off (0.73 for phosphorene), and a change of channel 0.41 eV, against 0.73 for predicting none. Beyond those, only the dichalcogenides of Mo and W, PtSe₂, InSe and GaSe were compared. The other properties, the metallic compounds and most of the other contacts weren't.", "properties": {"electron barrier": {"bar": "missed, with an error of 0.23 eV in a change of contact in spectra, against 0.20 for predicting no change, though it met the bar in devices and, over all the spectra, for a change of channel", "least_change_taken_as_resolved": "0.45 eV"}, "hole barrier": {"bar": "missed, with an error of 0.23 eV in a change of contact in spectra, against 0.20 for predicting no change, though it met the bar in devices and, over all the spectra, for a change of channel", "least_change_taken_as_resolved": "0.45 eV"}}, "failed": {"a barrier's change between two contacts, against spectra": "an error in a change of 0.23 eV, against a bar of 0.40 and 0.20 for predicting no change, though it beat that against devices"}}, "limits": "This is an ideal, clean and static contact to an undoped sheet, unlike a metal that is evaporated straight onto one. The free sheet's edges are moved rigidly, which leaves out the contact's screening of the gap and the mixing of their states. Barriers read from transistors can be far lower. Only pure Fe, Co and Ni have spin, and no charge density wave is looked for, though a contact's free top layer can relax into one. The sheet can shift one thin slab's work function by up to about 0.3 eV.", "caution": "Some of these results are doubtful; see the notes after them.", "definitions": "The electron barrier is the sheet's conduction edge less the Fermi level, and the hole barrier the Fermi level less its valence edge. The spacing is between the two facing planes of atoms. The work of separation parts the two without letting either relax.", "free_sheet": {"structure": "quintuple layer", "lattice_A": [4.372, 4.372], "ionisation_energy_eV": 5.577, "electron_affinity_eV": 5.139}, "values": {"electron_barrier_eV": -0.724, "hole_barrier_eV": 1.162, "work_function_of_slab_underside_eV": 5.214, "vacuum_level_change_on_adding_sheet_eV": -0.639, "rigid_work_of_separation_J_per_m2": 2.434, "spacing_between_outer_planes_A": 2.286}, "cells": [{"contact_thickness": "5 planes", "contact_strains": [-0.0158, -0.0158], "area_A2": 115.88, "weight": 0.5, "values": {"electron_barrier_eV": -0.717, "hole_barrier_eV": 1.155, "work_function_of_slab_underside_eV": 5.181, "vacuum_level_change_on_adding_sheet_eV": -0.601, "rigid_work_of_separation_J_per_m2": 2.466, "spacing_between_outer_planes_A": 2.28}, "largest_force_eV_per_A": 0.028, "structure_from_learned_potential": {"cell_A": [[-2.186, 11.359, 0.0], [-8.744, -7.573, 0.0], [0.0, 0.0, 32.656]], "symbols": ["Bi", "Bi", "Te", "Te", "Te", "Bi", "Bi", "Te", "Te", "Te", "Bi", "Bi", "Te", "Te", "Te", "Bi", "Bi", "Te", "Te", "Te", "Bi", "Bi", "Te", "Te", "Te", "Bi", "Bi", "Te", "Te", "Te", "Bi", "Bi", "Te", "Te", "Te", "Ru", "Ru", "Ru", "Ru", "Ru", "Ru", "Ru", "Ru", "Ru", "Ru", "Ru", "Ru", "Ru", "Ru", "Ru", "Ru", "Ru", "Ru", "Ru", "Ru", "Ru", "Ru", "Ru", "Ru", "Ru", "Ru", "Ru", "Ru", "Ru", "Ru", "Ru", "Ru", "Ru", "Ru", "Ru", "Ru", "Ru", "Ru", "Ru", "Ru", "Ru", "Ru", "Ru", "Ru", "Ru", "Ru", "Ru", "Ru", "Ru", "Ru", "Ru", "Ru", "Ru", "Ru", "Ru", "Ru", "Ru", "Ru", "Ru", "Ru", "Ru", "Ru", "Ru", "Ru", "Ru", "Ru", "Ru", "Ru", "Ru", "Ru", "Ru", "Ru", "Ru", "Ru", "Ru", "Ru", "Ru", "Ru", "Ru", "Ru", "Ru", "Ru", "Ru", "Ru", "Ru", "Ru", "Ru", "Ru", "Ru", "Ru", "Ru", "Ru", "Ru", "Ru", "Ru"], "positions_A": [[-10.955, -3.791, 23.904], [-10.701, -1.543, 19.606], [-8.708, -2.48, 21.902], [-11.122, -4.187, 17.753], [-10.932, -1.301, 25.646], [-13.092, -0.012, 23.901], [-13.07, 2.421, 19.824], [-10.846, 1.145, 21.666], [-12.66, 0.032, 17.749], [-12.999, 2.481, 25.518], [-8.741, 0.001, 23.938], [-8.695, 2.617, 19.815], [-6.553, 1.219, 21.884], [-8.479, 0.26, 17.801], [-8.75, 2.669, 25.537], [-10.921, 3.8, 23.671], [-11.039, 6.324, 19.825], [-8.654, 5.206, 21.624], [-10.939, 3.795, 18.16], [-11.042, 6.256, 25.543], [-4.38, -0.001, 23.91], [-4.716, 2.449, 19.592], [-2.347, 1.264, 21.647], [-4.286, -0.359, 17.804], [-4.422, 2.547, 25.631], [-6.553, 3.818, 23.901], [-6.453, 6.648, 19.569], [-4.377, 5.055, 21.273], [-6.807, 4.154, 17.754], [-6.514, 6.337, 25.65], [-8.736, 7.573, 23.937], [-8.75, 10.096, 19.783], [-6.609, 8.846, 21.888], [-9.099, 7.671, 17.804], [-8.74, 10.099, 25.656], [-8.164, -4.989, 15.496], [-5.615, -4.187, 15.497], [-7.596, -2.391, 15.499], [-9.559, -0.615, 15.498], [-5.057, -1.599, 15.5], [-7.012, 0.204, 15.498], [-8.978, 1.994, 15.495], [-2.525, -0.792, 15.493], [-4.492, 1.013, 15.497], [-6.429, 2.768, 15.489], [-8.4, 4.58, 15.505], [0.003, 0.0, 15.532], [-1.948, 1.789, 15.502], [-3.914, 3.59, 15.494], [-5.858, 5.383, 15.492], [-1.362, 4.402, 15.487], [-3.335, 6.171, 15.493], [-5.312, 7.972, 15.492], [-2.759, 8.772, 15.504], [-8.629, -3.521, 13.423], [-6.098, -2.724, 13.423], [-8.054, -0.93, 13.423], [-10.01, 0.864, 13.423], [-5.523, -0.133, 13.423], [-7.478, 1.661, 13.423], [-9.434, 3.454, 13.423], [-2.991, 0.664, 13.423], [-4.947, 2.458, 13.423], [-6.903, 4.251, 13.423], [-6.673, -5.314, 13.423], [-0.46, 1.461, 13.423], [-2.416, 3.255, 13.423], [-4.372, 5.048, 13.423], [-6.328, 6.842, 13.423], [-1.841, 5.846, 13.423], [-3.797, 7.639, 13.423], [-3.567, -1.926, 13.423], [-3.222, 10.23, 13.423], [-8.169, -4.982, 11.246], [-5.638, -4.185, 11.246], [-7.594, -2.391, 11.246], [-9.55, -0.598, 11.246], [-5.062, -1.594, 11.246], [-7.018, 0.199, 11.246], [-8.974, 1.993, 11.246], [-2.531, -0.797, 11.246], [-4.487, 0.996, 11.246], [-6.443, 2.79, 11.246], [-8.399, 4.583, 11.246], [0.0, 0.0, 11.246], [-1.956, 1.794, 11.246], [-3.912, 3.587, 11.246], [-5.868, 5.381, 11.246], [-1.381, 4.384, 11.246], [-3.337, 6.178, 11.246], [-5.292, 7.971, 11.246], [-2.761, 8.768, 11.246], [-8.629, -3.521, 9.077], [-6.098, -2.724, 9.077], [-8.054, -0.93, 9.077], [-10.01, 0.864, 9.077], [-5.523, -0.133, 9.077], [-7.478, 1.661, 9.077], [-9.434, 3.454, 9.077], [-2.991, 0.664, 9.077], [-4.947, 2.458, 9.077], [-6.903, 4.251, 9.077], [-6.673, -5.314, 9.077], [-0.46, 1.461, 9.077], [-2.416, 3.255, 9.077], [-4.372, 5.048, 9.077], [-6.328, 6.842, 9.077], [-1.841, 5.846, 9.077], [-3.797, 7.639, 9.077], [-3.567, -1.926, 9.077], [-3.222, 10.23, 9.077], [-8.169, -4.982, 7.0], [-5.638, -4.185, 7.0], [-7.594, -2.391, 7.0], [-9.55, -0.598, 7.0], [-5.062, -1.594, 7.0], [-7.018, 0.199, 7.0], [-8.974, 1.993, 7.0], [-2.531, -0.797, 7.0], [-4.487, 0.996, 7.0], [-6.443, 2.79, 7.0], [-8.399, 4.583, 7.0], [0.0, 0.0, 7.0], [-1.956, 1.794, 7.0], [-3.912, 3.587, 7.0], [-5.868, 5.381, 7.0], [-1.381, 4.384, 7.0], [-3.337, 6.178, 7.0], [-5.292, 7.971, 7.0], [-2.761, 8.768, 7.0]]}, "structure_after_dft": {"cell_A": [[-2.186, 11.359, 0.0], [-8.744, -7.573, 0.0], [0.0, 0.0, 32.656]], "symbols": ["Bi", "Bi", "Te", "Te", "Te", "Bi", "Bi", "Te", "Te", "Te", "Bi", "Bi", "Te", "Te", "Te", "Bi", "Bi", "Te", "Te", "Te", "Bi", "Bi", "Te", "Te", "Te", "Bi", "Bi", "Te", "Te", "Te", "Bi", "Bi", "Te", "Te", "Te", "Ru", "Ru", "Ru", "Ru", "Ru", "Ru", "Ru", "Ru", "Ru", "Ru", "Ru", "Ru", "Ru", "Ru", "Ru", "Ru", "Ru", "Ru", "Ru", "Ru", "Ru", "Ru", "Ru", "Ru", "Ru", "Ru", "Ru", "Ru", "Ru", "Ru", "Ru", "Ru", "Ru", "Ru", "Ru", "Ru", "Ru", "Ru", "Ru", "Ru", "Ru", "Ru", "Ru", "Ru", "Ru", "Ru", "Ru", "Ru", "Ru", "Ru", "Ru", "Ru", "Ru", "Ru", "Ru", "Ru", "Ru", "Ru", "Ru", "Ru", "Ru", "Ru", "Ru", "Ru", "Ru", "Ru", "Ru", "Ru", "Ru", "Ru", "Ru", "Ru", "Ru", "Ru", "Ru", "Ru", "Ru", "Ru", "Ru", "Ru", "Ru", "Ru", "Ru", "Ru", "Ru", "Ru", "Ru", "Ru", "Ru", "Ru", "Ru", "Ru", "Ru", "Ru", "Ru"], "positions_A": [[-11.176, -3.662, 24.052], [-9.89, -1.794, 19.712], [-8.92, -2.373, 22.407], [-11.202, -4.284, 17.617], [-11.131, -1.07, 25.763], [-13.26, 0.224, 23.927], [-13.295, 2.288, 20.012], [-10.929, 1.349, 21.725], [-12.497, -0.116, 17.602], [-13.182, 2.686, 25.516], [-8.936, 0.158, 24.118], [-8.898, 2.917, 19.765], [-6.746, 1.297, 21.808], [-8.508, 0.5, 17.622], [-8.898, 2.995, 25.549], [-11.038, 3.963, 23.625], [-11.213, 6.493, 19.809], [-8.846, 5.321, 21.71], [-11.196, 3.79, 18.084], [-11.254, 6.347, 25.631], [-4.583, 0.206, 23.924], [-4.818, 2.711, 19.782], [-2.491, 1.555, 21.778], [-4.217, -0.419, 17.642], [-4.746, 2.636, 25.757], [-6.687, 3.91, 23.792], [-6.079, 7.101, 19.549], [-4.459, 5.24, 21.305], [-6.762, 4.17, 17.697], [-6.543, 6.378, 25.645], [-8.843, 7.653, 24.143], [-9.033, 10.08, 19.568], [-6.849, 8.974, 22.047], [-9.138, 7.584, 17.661], [-8.868, 10.244, 25.734], [-8.16, -4.987, 15.41], [-5.618, -4.181, 15.414], [-7.599, -2.398, 15.43], [-9.546, -0.61, 15.425], [-5.062, -1.598, 15.42], [-7.018, 0.211, 15.418], [-8.98, 1.998, 15.399], [-2.546, -0.784, 15.428], [-4.506, 1.004, 15.41], [-6.438, 2.789, 15.436], [-8.405, 4.577, 15.437], [0.002, -0.002, 15.47], [-1.951, 1.802, 15.436], [-3.927, 3.59, 15.4], [-5.869, 5.38, 15.414], [-1.375, 4.397, 15.436], [-3.332, 6.163, 15.391], [-5.294, 7.961, 15.445], [-2.762, 8.775, 15.431], [-8.629, -3.521, 13.346], [-6.098, -2.724, 13.346], [-8.054, -0.93, 13.346], [-10.01, 0.864, 13.346], [-5.523, -0.133, 13.346], [-7.478, 1.661, 13.346], [-9.434, 3.454, 13.346], [-2.991, 0.664, 13.346], [-4.947, 2.458, 13.346], [-6.903, 4.251, 13.346], [-6.673, -5.314, 13.346], [-0.46, 1.461, 13.346], [-2.416, 3.255, 13.346], [-4.372, 5.048, 13.346], [-6.328, 6.842, 13.346], [-1.841, 5.846, 13.346], [-3.797, 7.639, 13.346], [-3.567, -1.926, 13.346], [-3.222, 10.23, 13.346], [-8.169, -4.982, 11.191], [-5.638, -4.185, 11.191], [-7.594, -2.391, 11.191], [-9.55, -0.598, 11.191], [-5.062, -1.594, 11.191], [-7.018, 0.199, 11.191], [-8.974, 1.993, 11.191], [-2.531, -0.797, 11.191], [-4.487, 0.996, 11.191], [-6.443, 2.79, 11.191], [-8.399, 4.583, 11.191], [0.0, 0.0, 11.191], [-1.956, 1.794, 11.191], [-3.912, 3.587, 11.191], [-5.868, 5.381, 11.191], [-1.381, 4.384, 11.191], [-3.337, 6.178, 11.191], [-5.292, 7.971, 11.191], [-2.761, 8.768, 11.191], [-8.629, -3.521, 9.033], [-6.098, -2.724, 9.033], [-8.054, -0.93, 9.033], [-10.01, 0.864, 9.033], [-5.523, -0.133, 9.033], [-7.478, 1.661, 9.033], [-9.434, 3.454, 9.033], [-2.991, 0.664, 9.033], [-4.947, 2.458, 9.033], [-6.903, 4.251, 9.033], [-6.673, -5.314, 9.033], [-0.46, 1.461, 9.033], [-2.416, 3.255, 9.033], [-4.372, 5.048, 9.033], [-6.328, 6.842, 9.033], [-1.841, 5.846, 9.033], [-3.797, 7.639, 9.033], [-3.567, -1.926, 9.033], [-3.222, 10.23, 9.033], [-8.169, -4.982, 6.964], [-5.638, -4.185, 6.964], [-7.594, -2.391, 6.964], [-9.55, -0.598, 6.964], [-5.062, -1.594, 6.964], [-7.018, 0.199, 6.964], [-8.974, 1.993, 6.964], [-2.531, -0.797, 6.964], [-4.487, 0.996, 6.964], [-6.443, 2.79, 6.964], [-8.399, 4.583, 6.964], [0.0, 0.0, 6.964], [-1.956, 1.794, 6.964], [-3.912, 3.587, 6.964], [-5.868, 5.381, 6.964], [-1.381, 4.384, 6.964], [-3.337, 6.178, 6.964], [-5.292, 7.971, 6.964], [-2.761, 8.768, 6.964]]}}, {"contact_thickness": "6 planes", "contact_strains": [-0.0158, -0.0158], "area_A2": 115.88, "weight": 0.5, "values": {"electron_barrier_eV": -0.731, "hole_barrier_eV": 1.169, "work_function_of_slab_underside_eV": 5.247, "vacuum_level_change_on_adding_sheet_eV": -0.677, "rigid_work_of_separation_J_per_m2": 2.401, "spacing_between_outer_planes_A": 2.292}, "largest_force_eV_per_A": 0.035, "structure_from_learned_potential": {"cell_A": [[-2.186, 11.359, 0.0], [-8.744, -7.573, 0.0], [0.0, 0.0, 34.805]], "symbols": ["Bi", "Bi", "Te", "Te", "Te", "Bi", "Bi", "Te", "Te", "Te", "Bi", "Bi", "Te", "Te", "Te", "Bi", "Bi", "Te", "Te", "Te", "Bi", "Bi", "Te", "Te", "Te", "Bi", "Bi", "Te", "Te", "Te", "Bi", "Bi", "Te", "Te", "Te", "Ru", "Ru", "Ru", "Ru", "Ru", "Ru", "Ru", "Ru", "Ru", "Ru", "Ru", "Ru", "Ru", "Ru", "Ru", "Ru", "Ru", "Ru", "Ru", "Ru", "Ru", "Ru", "Ru", "Ru", "Ru", "Ru", "Ru", "Ru", "Ru", "Ru", "Ru", "Ru", "Ru", "Ru", "Ru", "Ru", "Ru", "Ru", "Ru", "Ru", "Ru", "Ru", "Ru", "Ru", "Ru", "Ru", "Ru", "Ru", "Ru", "Ru", "Ru", "Ru", "Ru", "Ru", "Ru", "Ru", "Ru", "Ru", "Ru", "Ru", "Ru", "Ru", "Ru", "Ru", "Ru", "Ru", "Ru", "Ru", "Ru", "Ru", "Ru", "Ru", "Ru", "Ru", "Ru", "Ru", "Ru", "Ru", "Ru", "Ru", "Ru", "Ru", "Ru", "Ru", "Ru", "Ru", "Ru", "Ru", "Ru", "Ru", "Ru", "Ru", "Ru", "Ru", "Ru", "Ru", "Ru", "Ru", "Ru", "Ru", "Ru", "Ru", "Ru", "Ru", "Ru", "Ru", "Ru", "Ru", "Ru", "Ru", "Ru", "Ru", "Ru", "Ru"], "positions_A": [[-13.903, -0.599, 26.082], [-14.269, 1.857, 21.745], [-11.882, 0.668, 23.798], [-13.825, -0.953, 19.957], [-13.949, 1.948, 27.806], [-16.08, 3.214, 26.063], [-15.984, 6.051, 21.737], [-13.914, 4.451, 23.433], [-16.353, 3.563, 19.904], [-16.052, 5.742, 27.804], [-11.748, 3.174, 26.062], [-11.496, 5.435, 21.747], [-9.496, 4.486, 24.047], [-11.924, 2.784, 19.908], [-11.715, 5.661, 27.805], [-13.879, 6.953, 26.063], [-13.862, 9.408, 21.975], [-11.643, 8.095, 23.793], [-13.466, 7.005, 19.906], [-13.778, 9.439, 27.682], [-7.336, 3.184, 26.078], [-7.349, 5.711, 21.943], [-5.208, 4.465, 24.054], [-7.71, 3.296, 19.96], [-7.347, 5.709, 27.803], [-9.533, 6.965, 26.084], [-9.474, 9.578, 21.98], [-7.332, 8.189, 24.058], [-9.272, 7.227, 19.958], [-9.542, 9.635, 27.682], [-11.717, 10.761, 25.813], [-11.825, 13.284, 21.974], [-9.444, 12.166, 23.788], [-11.72, 10.757, 20.308], [-11.829, 13.211, 27.682], [-8.177, -5.0, 17.652], [-5.63, -4.181, 17.651], [-7.596, -2.39, 17.648], [-9.546, -0.598, 17.684], [-5.049, -1.616, 17.643], [-7.019, 0.196, 17.658], [-8.97, 1.986, 17.648], [-2.533, -0.794, 17.648], [-4.478, 0.999, 17.645], [-6.42, 2.788, 17.65], [-8.401, 4.584, 17.651], [0.017, 0.018, 17.642], [-1.953, 1.786, 17.646], [-3.931, 3.588, 17.645], [-5.862, 5.374, 17.653], [-1.377, 4.388, 17.657], [-3.329, 6.182, 17.647], [-5.297, 7.988, 17.65], [-2.754, 8.765, 17.657], [-8.629, -3.521, 15.577], [-6.098, -2.724, 15.577], [-8.054, -0.93, 15.577], [-10.01, 0.864, 15.577], [-5.523, -0.133, 15.577], [-7.478, 1.661, 15.577], [-9.434, 3.454, 15.577], [-2.991, 0.664, 15.577], [-4.947, 2.458, 15.577], [-6.903, 4.251, 15.577], [-6.673, -5.314, 15.577], [-0.46, 1.461, 15.577], [-2.416, 3.255, 15.577], [-4.372, 5.048, 15.577], [-6.328, 6.842, 15.577], [-1.841, 5.846, 15.577], [-3.797, 7.639, 15.577], [-3.567, -1.926, 15.577], [-3.222, 10.23, 15.577], [-8.169, -4.982, 13.394], [-5.638, -4.185, 13.394], [-7.594, -2.391, 13.394], [-9.55, -0.598, 13.394], [-5.062, -1.594, 13.394], [-7.018, 0.199, 13.394], [-8.974, 1.993, 13.394], [-2.531, -0.797, 13.394], [-4.487, 0.996, 13.394], [-6.443, 2.79, 13.394], [-8.399, 4.583, 13.394], [0.0, 0.0, 13.394], [-1.956, 1.794, 13.394], [-3.912, 3.587, 13.394], [-5.868, 5.381, 13.394], [-1.381, 4.384, 13.394], [-3.337, 6.178, 13.394], [-5.292, 7.971, 13.394], [-2.761, 8.768, 13.394], [-8.629, -3.521, 11.253], [-6.098, -2.724, 11.253], [-8.054, -0.93, 11.253], [-10.01, 0.864, 11.253], [-5.523, -0.133, 11.253], [-7.478, 1.661, 11.253], [-9.434, 3.454, 11.253], [-2.991, 0.664, 11.253], [-4.947, 2.458, 11.253], [-6.903, 4.251, 11.253], [-6.673, -5.314, 11.253], [-0.46, 1.461, 11.253], [-2.416, 3.255, 11.253], [-4.372, 5.048, 11.253], [-6.328, 6.842, 11.253], [-1.841, 5.846, 11.253], [-3.797, 7.639, 11.253], [-3.567, -1.926, 11.253], [-3.222, 10.23, 11.253], [-8.169, -4.982, 9.077], [-5.638, -4.185, 9.077], [-7.594, -2.391, 9.077], [-9.55, -0.598, 9.077], [-5.062, -1.594, 9.077], [-7.018, 0.199, 9.077], [-8.974, 1.993, 9.077], [-2.531, -0.797, 9.077], [-4.487, 0.996, 9.077], [-6.443, 2.79, 9.077], [-8.399, 4.583, 9.077], [0.0, 0.0, 9.077], [-1.956, 1.794, 9.077], [-3.912, 3.587, 9.077], [-5.868, 5.381, 9.077], [-1.381, 4.384, 9.077], [-3.337, 6.178, 9.077], [-5.292, 7.971, 9.077], [-2.761, 8.768, 9.077], [-8.629, -3.521, 7.0], [-6.098, -2.724, 7.0], [-8.054, -0.93, 7.0], [-10.01, 0.864, 7.0], [-5.523, -0.133, 7.0], [-7.478, 1.661, 7.0], [-9.434, 3.454, 7.0], [-2.991, 0.664, 7.0], [-4.947, 2.458, 7.0], [-6.903, 4.251, 7.0], [-6.673, -5.314, 7.0], [-0.46, 1.461, 7.0], [-2.416, 3.255, 7.0], [-4.372, 5.048, 7.0], [-6.328, 6.842, 7.0], [-1.841, 5.846, 7.0], [-3.797, 7.639, 7.0], [-3.567, -1.926, 7.0], [-3.222, 10.23, 7.0]]}, "structure_after_dft": {"cell_A": [[-2.186, 11.359, 0.0], [-8.744, -7.573, 0.0], [0.0, 0.0, 34.805]], "symbols": ["Bi", "Bi", "Te", "Te", "Te", "Bi", "Bi", "Te", "Te", "Te", "Bi", "Bi", "Te", "Te", "Te", "Bi", "Bi", "Te", "Te", "Te", "Bi", "Bi", "Te", "Te", "Te", "Bi", "Bi", "Te", "Te", "Te", "Bi", "Bi", "Te", "Te", "Te", "Ru", "Ru", "Ru", "Ru", "Ru", "Ru", "Ru", "Ru", "Ru", "Ru", "Ru", "Ru", "Ru", "Ru", "Ru", "Ru", "Ru", "Ru", "Ru", "Ru", "Ru", "Ru", "Ru", "Ru", "Ru", "Ru", "Ru", "Ru", "Ru", "Ru", "Ru", "Ru", "Ru", "Ru", "Ru", "Ru", "Ru", "Ru", "Ru", "Ru", "Ru", "Ru", "Ru", "Ru", "Ru", "Ru", "Ru", "Ru", "Ru", "Ru", "Ru", "Ru", "Ru", "Ru", "Ru", "Ru", "Ru", "Ru", "Ru", "Ru", "Ru", "Ru", "Ru", "Ru", "Ru", "Ru", "Ru", "Ru", "Ru", "Ru", "Ru", "Ru", "Ru", "Ru", "Ru", "Ru", "Ru", "Ru", "Ru", "Ru", "Ru", "Ru", "Ru", "Ru", "Ru", "Ru", "Ru", "Ru", "Ru", "Ru", "Ru", "Ru", "Ru", "Ru", "Ru", "Ru", "Ru", "Ru", "Ru", "Ru", "Ru", "Ru", "Ru", "Ru", "Ru", "Ru", "Ru", "Ru", "Ru", "Ru", "Ru", "Ru", "Ru", "Ru"], "positions_A": [[-13.807, -0.44, 26.265], [-14.905, 1.406, 21.894], [-11.771, 0.68, 23.865], [-13.639, -1.028, 19.818], [-13.773, 2.104, 27.892], [-16.011, 3.421, 26.204], [-15.86, 6.091, 21.88], [-13.86, 4.534, 23.514], [-16.404, 3.697, 19.806], [-15.955, 6.074, 27.918], [-11.598, 3.284, 26.055], [-11.39, 5.062, 21.895], [-9.389, 4.764, 24.21], [-12.074, 2.728, 19.799], [-11.807, 5.736, 27.795], [-13.853, 7.121, 25.944], [-13.577, 9.465, 21.938], [-11.55, 8.266, 23.95], [-13.5, 6.97, 19.89], [-13.562, 9.502, 27.716], [-7.172, 3.34, 26.117], [-7.241, 6.074, 21.754], [-5.153, 4.672, 23.971], [-7.798, 3.293, 19.851], [-7.274, 5.82, 27.9], [-9.549, 7.099, 26.308], [-9.281, 9.667, 22.026], [-7.267, 8.41, 24.557], [-9.37, 7.332, 19.853], [-9.471, 9.882, 27.81], [-11.634, 10.859, 25.807], [-11.999, 13.608, 22.103], [-9.286, 12.23, 23.884], [-11.61, 10.968, 20.267], [-11.693, 13.37, 27.67], [-8.174, -5.0, 17.596], [-5.642, -4.178, 17.612], [-7.6, -2.397, 17.596], [-9.553, -0.6, 17.658], [-5.054, -1.604, 17.616], [-7.013, 0.195, 17.612], [-8.958, 2.0, 17.611], [-2.542, -0.798, 17.578], [-4.482, 1.005, 17.581], [-6.432, 2.801, 17.596], [-8.4, 4.582, 17.602], [-0.009, 0.005, 17.617], [-1.957, 1.798, 17.602], [-3.913, 3.584, 17.612], [-5.858, 5.375, 17.602], [-1.387, 4.386, 17.615], [-3.331, 6.178, 17.584], [-5.307, 7.977, 17.607], [-2.76, 8.772, 17.611], [-8.629, -3.521, 15.537], [-6.098, -2.724, 15.537], [-8.054, -0.93, 15.537], [-10.01, 0.864, 15.537], [-5.523, -0.133, 15.537], [-7.478, 1.661, 15.537], [-9.434, 3.454, 15.537], [-2.991, 0.664, 15.537], [-4.947, 2.458, 15.537], [-6.903, 4.251, 15.537], [-6.673, -5.314, 15.537], [-0.46, 1.461, 15.537], [-2.416, 3.255, 15.537], [-4.372, 5.048, 15.537], [-6.328, 6.842, 15.537], [-1.841, 5.846, 15.537], [-3.797, 7.639, 15.537], [-3.567, -1.926, 15.537], [-3.222, 10.23, 15.537], [-8.169, -4.982, 13.392], [-5.638, -4.185, 13.392], [-7.594, -2.391, 13.392], [-9.55, -0.598, 13.392], [-5.062, -1.594, 13.392], [-7.018, 0.199, 13.392], [-8.974, 1.993, 13.392], [-2.531, -0.797, 13.392], [-4.487, 0.996, 13.392], [-6.443, 2.79, 13.392], [-8.399, 4.583, 13.392], [0.0, 0.0, 13.392], [-1.956, 1.794, 13.392], [-3.912, 3.587, 13.392], [-5.868, 5.381, 13.392], [-1.381, 4.384, 13.392], [-3.337, 6.178, 13.392], [-5.292, 7.971, 13.392], [-2.761, 8.768, 13.392], [-8.629, -3.521, 11.217], [-6.098, -2.724, 11.217], [-8.054, -0.93, 11.217], [-10.01, 0.864, 11.217], [-5.523, -0.133, 11.217], [-7.478, 1.661, 11.217], [-9.434, 3.454, 11.217], [-2.991, 0.664, 11.217], [-4.947, 2.458, 11.217], [-6.903, 4.251, 11.217], [-6.673, -5.314, 11.217], [-0.46, 1.461, 11.217], [-2.416, 3.255, 11.217], [-4.372, 5.048, 11.217], [-6.328, 6.842, 11.217], [-1.841, 5.846, 11.217], [-3.797, 7.639, 11.217], [-3.567, -1.926, 11.217], [-3.222, 10.23, 11.217], [-8.169, -4.982, 9.078], [-5.638, -4.185, 9.078], [-7.594, -2.391, 9.078], [-9.55, -0.598, 9.078], [-5.062, -1.594, 9.078], [-7.018, 0.199, 9.078], [-8.974, 1.993, 9.078], [-2.531, -0.797, 9.078], [-4.487, 0.996, 9.078], [-6.443, 2.79, 9.078], [-8.399, 4.583, 9.078], [0.0, 0.0, 9.078], [-1.956, 1.794, 9.078], [-3.912, 3.587, 9.078], [-5.868, 5.381, 9.078], [-1.381, 4.384, 9.078], [-3.337, 6.178, 9.078], [-5.292, 7.971, 9.078], [-2.761, 8.768, 9.078], [-8.629, -3.521, 7.007], [-6.098, -2.724, 7.007], [-8.054, -0.93, 7.007], [-10.01, 0.864, 7.007], [-5.523, -0.133, 7.007], [-7.478, 1.661, 7.007], [-9.434, 3.454, 7.007], [-2.991, 0.664, 7.007], [-4.947, 2.458, 7.007], [-6.903, 4.251, 7.007], [-6.673, -5.314, 7.007], [-0.46, 1.461, 7.007], [-2.416, 3.255, 7.007], [-4.372, 5.048, 7.007], [-6.328, 6.842, 7.007], [-1.841, 5.846, 7.007], [-3.797, 7.639, 7.007], [-3.567, -1.926, 7.007], [-3.222, 10.23, 7.007]]}}], "notes_on_the_results": {"notes": ["in the slab's own method the sheet's conduction edge lies at +0.06 eV from the Fermi level, so with 0.1 eV of smearing electrons enter that band and hold the Fermi level there; the electron barrier uses HSE06's edge with its spin–orbit shift, which lies at −0.79 eV from that one", "a negative electron barrier means that there is none, and its size is overstated, by up to 0.79 eV, since in the slab's own method, which has no spin–orbit coupling, that band begins to fill so much later", "a bond in the sheet has changed by over 10%, so the barriers only say where the free sheet's edges would lie"]}, "run_times": ["starting structure from the learned potential PET-MAD, 2 runs (130 to 149 atoms): 116 to 185 s each on 16 vCPUs (AMD EPYC).", "r²SCAN+rVV10 relaxation in our DFT code, 2 runs (130 to 149 atoms): 3,221 to 3,684 s each on 60 vCPUs (AMD EPYC, Intel Xeon).", "r²SCAN+rVV10 single point in our DFT code, 2 runs (130 to 149 atoms): 308 to 375 s each on 60 vCPUs (AMD EPYC, Intel Xeon).", "r²SCAN+rVV10 single points on the whole and its two parts in our DFT code, 2 runs (130 to 149 atoms): 225 to 239 s each on 60 vCPUs (Intel Xeon).", "HSE06 run on the free sheet of Bi₂Te₃ for its spin–orbit shifts, without the coupling, started from r²SCAN, in our DFT code (5 atoms): 61 s on 16 vCPUs (Intel Xeon).", "HSE06 run on the free sheet of Bi₂Te₃ for its spin–orbit shifts, with the coupling, started from r²SCAN, in our DFT code (5 atoms): 1,877 s on 16 vCPUs (Intel Xeon)."]}